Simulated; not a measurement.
{"formula": "RuSeS", "space_group": "Pmn2_1", "property": "electronic permittivity and Born charges", "method": {"name": "HSE06 perturbation theory, with the ions held, on the structure from r²SCAN", "program": "dft", "known_error": "In our tests of HSE06 on 19 crystals without moments, the electronic permittivity was typically 2% from the measured one, and at worst 35% too low."}, "notes": ["The indices and the reflectance, at normal incidence, hold well below the gap and above the vibrations, and the polarisability is by Clausius and Mossotti's relation. A single permittivity is a mean over directions, and the single index and the reflectance follow from the mean electronic permittivity. The principal indices are listed lowest first, and the birefringence is their spread.", "Tensors have x along a and y in the plane of a and b, and a Born tensor is that of the atom at its site's listed position, with a row for each direction of the field.", "The structure's stability wasn't tested in HSE06."], "caution": "Some of these results are doubtful; see the notes after them.", "values": {"electronic_permittivity": 13.0, "refractive_index": 3.6, "principal_refractive_indices": [3.411, 3.624, 3.759], "birefringence": 0.348, "reflectance_below_the_gap": 0.32, "electronic_polarisability_Å3_per_formula_unit": 9.66, "electronic_permittivity_tensor": [[11.6, 0, 0], [0, 14.1, 0], [0, 0, 13.1]], "born_charges_e": [{"site": "Ru", "mean": -3.35, "tensor": [[-2.46, 0, 0], [0, -3.71, -0.28], [0, -0.61, -3.89]]}, {"site": "Se", "mean": 1.87, "tensor": [[1.4, 0, 0], [0, 1.95, -0.74], [0, -0.57, 2.26]]}, {"site": "S", "mean": 1.48, "tensor": [[1.07, 0, 0], [0, 1.75, -0.58], [0, -0.8, 1.63]]}]}, "structure": {"cell": {"a": 3.67, "b": 4.741, "c": 5.819}, "sites": [["Ru", "2a", 0, 0.2365, 0], ["Se", "2a", 0, 0.4542, 0.3801], ["S", "2a", 0, 0.0464, 0.6253]], "relaxed_in": "r²SCAN", "starting_structure": "a calculated one from the Alexandria database"}, "ground_state": {"method": "r²SCAN", "program": "dft", "energy_above_hull_meV_per_atom": 44, "magnetic_order": "none"}, "notes_on_the_results": {"notes": ["Where the gap without exact exchange is narrow or closed, as it is here, HSE06's electronic permittivity can be far off.", "The remaining notes are on the crystal's structure and ground state.", "Another structure of this formula, one from the Materials Project in space group P2_13, lies 25 meV per atom below the crystal.", "At its size, the gap in r²SCAN is typically 20 to 40% too narrow, by our tests, and can be under half the real one."]}, "run_times": {"this_property": ["HSE06 single point (6 atoms, 72 k-points): 17 s on 16 vCPUs (Intel Xeon).", "HSE06 DFPT permittivity and Born charges with their ground state (6 atoms, 72 k-points, further k-points of its own for the field's response): 2.0 min on 16 vCPUs (Intel Xeon).", "Together these used 37 vCPU-minutes."]}}